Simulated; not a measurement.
{"series": "recombinative desorption, as the reaction changes (crystal: Si; face: (001)-2×1; cover of the other sites: none; site: the two atoms of one dimer; a guest atom: with one Sn atom just under the site)", "what_changes": "the reaction", "about": "These values are gathered from the members' own records, and the series may have further members that aren't given here. A pair of members is compared in the methods that have both. The methods disagree on it if two put it in opposite orders, each by more than any stated margin, and it's otherwise too close to tell if one is within that margin. Signs are counted likewise. A percentage is null where the mean size is within the margin. Agreement between methods doesn't show that they're right.", "quantities": [{"quantity": "the barrier from the lowest earlier minimum on the surface to the saddle, in eV", "methods_and_checks": ["Plane-wave PAW DFT on slabs in the DFT code, with no zero-point terms. A learned potential proposed the structures, r²SCAN+rVV10 converged them, and any other method is a single point on those. This sort of step missed our check against measurements. Against 6 measured barriers to the desorption of H₂ from Si, Ge and diamond, and of HCl and HBr from Ge, with zero-point terms added and the lowest of our mechanisms for each, r²SCAN+rVV10 was off by 0.33 eV on average (15% of their mean size), and too high in 4. On the same structures the error was 0.34 eV (15%) in HSE06-D3(BJ), 0.43 eV (19%) in rev-vdW-DF2, 0.49 eV (21%) in RPBE. Of 8 differences over 0.3 eV between those cases, r²SCAN+rVV10 had the right sign in 8, and was off by 0.63 eV (39%) on average. Most of the references rest on desorption peaks with an assumed prefactor, and are uncertain by about 15%. The largest misses, on diamond, are each for one mechanism. RPBE has no dispersion term, so can put a state that dispersion binds, as it does a large adsorbed molecule, far too high. The methods' agreement is therefore also counted without it."], "members": [{"member": "Cl* + H* → HCl(g), at the two atoms of one dimer (Si–Cl and Si–H)", "note": "Its own record lists a doubt. Its saddle is very loose, or another motion's.", "r²SCAN+rVV10": 2.59, "HSE06-D3(BJ)": 2.49, "rev-vdW-DF2": 2.35, "RPBE": 2.32}, {"member": "H* + H* → H₂(g), at the two atoms of one dimer (Si–H and Si–H)", "r²SCAN+rVV10": 2.49, "HSE06-D3(BJ)": 2.44, "rev-vdW-DF2": 2.32, "RPBE": 2.33}], "agreement": {"margin": 0.03, "all methods but RPBE": {"on_each_member's_sign": {"agree": 2, "disagree": 0}, "on_each_pair's_order": {"agree": 0, "disagree": 0, "too_close_to_tell": 1}}, "all methods": {"on_each_member's_sign": {"agree": 2, "disagree": 0}, "on_each_pair's_order": {"agree": 0, "disagree": 0, "too_close_to_tell": 1}}, "HSE06-D3(BJ) against r²SCAN+rVV10": {"on_each_member's_sign": {"agree": 2, "disagree": 0}, "on_each_pair's_order": {"agree": 1, "disagree": 0}, "mean_difference": -0.075, "mean_absolute_difference_as_percent_of_the_mean_size": 3.0, "mean_absolute_difference_in_changes_between_members_as_percent_of_their_mean_size": 50.0}, "rev-vdW-DF2 against r²SCAN+rVV10": {"on_each_member's_sign": {"agree": 2, "disagree": 0}, "on_each_pair's_order": {"agree": 0, "disagree": 0, "too_close_to_tell": 1}, "mean_difference": -0.205, "mean_absolute_difference_as_percent_of_the_mean_size": 8.1, "mean_absolute_difference_in_changes_between_members_as_percent_of_their_mean_size": 70.0}, "RPBE against r²SCAN+rVV10": {"on_each_member's_sign": {"agree": 2, "disagree": 0}, "on_each_pair's_order": {"agree": 0, "disagree": 0, "too_close_to_tell": 1}, "mean_difference": -0.215, "mean_absolute_difference_as_percent_of_the_mean_size": 8.5, "mean_absolute_difference_in_changes_between_members_as_percent_of_their_mean_size": 110.0}}}, {"quantity": "the largest rise on the whole way from the reactants to the products, any desorption included, in eV", "methods_and_checks": ["Plane-wave PAW DFT on slabs in the DFT code, with no zero-point terms. A learned potential proposed the structures, r²SCAN+rVV10 converged them, and any other method is a single point on those. This sort of step missed our check against measurements. Against 6 measured barriers to the desorption of H₂ from Si, Ge and diamond, and of HCl and HBr from Ge, with zero-point terms added and the lowest of our mechanisms for each, r²SCAN+rVV10 was off by 0.33 eV on average (15% of their mean size), and too high in 4. On the same structures the error was 0.34 eV (15%) in HSE06-D3(BJ), 0.43 eV (19%) in rev-vdW-DF2, 0.49 eV (21%) in RPBE. Of 8 differences over 0.3 eV between those cases, r²SCAN+rVV10 had the right sign in 8, and was off by 0.63 eV (39%) on average. Most of the references rest on desorption peaks with an assumed prefactor, and are uncertain by about 15%. The largest misses, on diamond, are each for one mechanism. RPBE has no dispersion term, so can put a state that dispersion binds, as it does a large adsorbed molecule, far too high. The methods' agreement is therefore also counted without it."], "members": [{"member": "Cl* + H* → HCl(g), at the two atoms of one dimer (Si–Cl and Si–H)", "note": "Its own record lists a doubt.", "r²SCAN+rVV10": 2.87, "HSE06-D3(BJ)": 2.79, "rev-vdW-DF2": 2.59, "RPBE": 2.32}, {"member": "H* + H* → H₂(g), at the two atoms of one dimer (Si–H and Si–H)", "r²SCAN+rVV10": 2.49, "HSE06-D3(BJ)": 2.44, "rev-vdW-DF2": 2.32, "RPBE": 2.33}], "agreement": {"margin": 0.03, "all methods but RPBE": {"on_each_member's_sign": {"agree": 2, "disagree": 0}, "on_each_pair's_order": {"agree": 1, "disagree": 0}}, "all methods": {"on_each_member's_sign": {"agree": 2, "disagree": 0}, "on_each_pair's_order": {"agree": 0, "disagree": 0, "too_close_to_tell": 1}}, "HSE06-D3(BJ) against r²SCAN+rVV10": {"on_each_member's_sign": {"agree": 2, "disagree": 0}, "on_each_pair's_order": {"agree": 1, "disagree": 0}, "mean_difference": -0.065, "mean_absolute_difference_as_percent_of_the_mean_size": 2.4, "mean_absolute_difference_in_changes_between_members_as_percent_of_their_mean_size": 7.9}, "rev-vdW-DF2 against r²SCAN+rVV10": {"on_each_member's_sign": {"agree": 2, "disagree": 0}, "on_each_pair's_order": {"agree": 1, "disagree": 0}, "mean_difference": -0.225, "mean_absolute_difference_as_percent_of_the_mean_size": 8.4, "mean_absolute_difference_in_changes_between_members_as_percent_of_their_mean_size": 28.9}, "RPBE against r²SCAN+rVV10": {"on_each_member's_sign": {"agree": 2, "disagree": 0}, "on_each_pair's_order": {"agree": 0, "disagree": 0, "too_close_to_tell": 1}, "mean_difference": -0.355, "mean_absolute_difference_as_percent_of_the_mean_size": 13.2, "mean_absolute_difference_in_changes_between_members_as_percent_of_their_mean_size": 102.6}}}, {"quantity": "the reaction energy, in eV", "methods_and_checks": ["Plane-wave PAW DFT on slabs in the DFT code, with no zero-point terms. A learned potential proposed the structures, r²SCAN+rVV10 converged them, and any other method is a single point on those. This sort of step missed our check against measurements. Against 6 measured barriers to the desorption of H₂ from Si, Ge and diamond, and of HCl and HBr from Ge, with zero-point terms added and the lowest of our mechanisms for each, r²SCAN+rVV10 was off by 0.33 eV on average (15% of their mean size), and too high in 4. On the same structures the error was 0.34 eV (15%) in HSE06-D3(BJ), 0.43 eV (19%) in rev-vdW-DF2, 0.49 eV (21%) in RPBE. Of 8 differences over 0.3 eV between those cases, r²SCAN+rVV10 had the right sign in 8, and was off by 0.63 eV (39%) on average. Most of the references rest on desorption peaks with an assumed prefactor, and are uncertain by about 15%. The largest misses, on diamond, are each for one mechanism. RPBE has no dispersion term, so can put a state that dispersion binds, as it does a large adsorbed molecule, far too high. The methods' agreement is therefore also counted without it."], "members": [{"member": "Cl* + H* → HCl(g), at the two atoms of one dimer (Si–Cl and Si–H)", "note": "Its own record lists a doubt.", "r²SCAN+rVV10": 2.87, "HSE06-D3(BJ)": 2.79, "rev-vdW-DF2": 2.59, "RPBE": 2.28}, {"member": "H* + H* → H₂(g), at the two atoms of one dimer (Si–H and Si–H)", "r²SCAN+rVV10": 2.07, "HSE06-D3(BJ)": 2.01, "rev-vdW-DF2": 1.78, "RPBE": 1.65}], "agreement": {"margin": 0.03, "all methods but RPBE": {"on_each_member's_sign": {"agree": 2, "disagree": 0}, "on_each_pair's_order": {"agree": 1, "disagree": 0}}, "all methods": {"on_each_member's_sign": {"agree": 2, "disagree": 0}, "on_each_pair's_order": {"agree": 1, "disagree": 0}}, "HSE06-D3(BJ) against r²SCAN+rVV10": {"on_each_member's_sign": {"agree": 2, "disagree": 0}, "on_each_pair's_order": {"agree": 1, "disagree": 0}, "mean_difference": -0.07, "mean_absolute_difference_as_percent_of_the_mean_size": 2.8, "mean_absolute_difference_in_changes_between_members_as_percent_of_their_mean_size": 2.5}, "rev-vdW-DF2 against r²SCAN+rVV10": {"on_each_member's_sign": {"agree": 2, "disagree": 0}, "on_each_pair's_order": {"agree": 1, "disagree": 0}, "mean_difference": -0.285, "mean_absolute_difference_as_percent_of_the_mean_size": 11.5, "mean_absolute_difference_in_changes_between_members_as_percent_of_their_mean_size": 1.2}, "RPBE against r²SCAN+rVV10": {"on_each_member's_sign": {"agree": 2, "disagree": 0}, "on_each_pair's_order": {"agree": 1, "disagree": 0}, "mean_difference": -0.505, "mean_absolute_difference_as_percent_of_the_mean_size": 20.4, "mean_absolute_difference_in_changes_between_members_as_percent_of_their_mean_size": 21.3}}}]}